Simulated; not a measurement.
{"fragment": "AlHCp", "formula": "AlC5H6", "abbreviations": {"Cp": "cyclopentadienyl, C5H5"}, "face": "Ni₂Al₃(10-11)", "about": "Part of a network of reactions for the thermal atomic layer deposition of Ni2Al3 on itself. The slab was cut from the crystal at rev-vdW-DF2's lattice (a = 4.023, c = 4.895 Å), and is 8.5 Å thick, with its lowest 56% of atoms held and Al outermost. In rev-vdW-DF2 it had the lowest surface energy of 27 endings of 9 low-index faces that aren't polar, each in its smallest cell, at chemical potentials midway between those of the film's equilibria with its two neighbouring solids. In rev-vdW-DF2's tests of this slab with Cl, CO and an adatom, a finer k-mesh than the energies' moved an energy of adsorption by up to 0.01 eV (0.9%), a wider cell (where the site was the same) by 0.01 eV (0.9%), and more held layers by 0.04 eV (2.9%), where the percentages are of those energies' mean size.", "method": "Plane-wave PAW DFT. rev-vdW-DF2 made the structures and vibrations, from starts that learned potentials proposed, and r²SCAN+rVV10, optB88-vdW and RPBE are single points on those structures. optB88-vdW is close kin to rev-vdW-DF2, so their agreement shows little, and RPBE has no dispersion, so it binds large fragments too weakly. A star marks what is adsorbed. Each fragment is alone in its cell on a clean face, where a film that grows is crowded and rough. Energies are electronic, with no zero-point energy unless they say so. The slab is Al60Ni30, with its lowest 50 atoms held, in a cell of 1.21 nm² by 27.5 Å, with a dipole correction. Its k-mesh is 2×2 shifted for structures and 3×3 for energies, which are extrapolated from a Gaussian smearing of 0.2 eV. Each energy had a search for lower electronic states. rev-vdW-DF2's also tested for a magnet, and the other methods have spin only where it found one. Free molecules and solids were relaxed in rev-vdW-DF2 too, in cells and meshes of their own, and each method has one cutoff for them and the slab. Atoms count as bonded within 1.22 times the sum of their covalent radii plus 0.1 Å, and hollows of different stacking aren't told apart. Wavenumbers are with the slab held still, so by the reduced mass the stretch of a bond to one of its atoms is too low, by up to about half where that atom is much the lighter.", "search": "The learned potential PET-MAD relaxed 112 starts, which were made by docking it at random sites. It then tried 96 changes to the lowest. Another learned potential relaxed 144 more starts. DFT relaxed 5 of the proposed structures.", "known_errors": ["Against 9 binding energies of H, O and small molecules on Ru, Rh and Ir, derived from measurements, the mean absolute error was 0.33 eV (29% of the mean size) in rev-vdW-DF2, 0.49 (43%) in r²SCAN+rVV10, 0.33 (29%) in optB88-vdW and 0.29 (25%) in RPBE. In rev-vdW-DF2, all of them were too strong. RPBE's error is mostly that of NH₃ and two alkanes, which it binds too weakly or not at all. In rev-vdW-DF2, 7 differences between them of over 0.2 eV (0.61 on average) were 25% off, and 100% had the right sign. So rev-vdW-DF2 missed our pass mark (0.2 eV and 25%, with differences under 50% off and 85% right in sign). Trends between faces are barely tested. No measured case had a halogen, a precursor or a large ligand, or was on Mo or a compound.", "In all 26 whole reactions that were checked against tabulated enthalpies (of metal halides, carbonyls and RuO₄), all four methods put the way from the gaseous precursor to the film too far uphill, by a mean 1.6 to 1.9 eV a molecule (47% to 57% of the mean size). Their spread doesn't show this error, and how it's shared among the steps is unknown.", "A random 75 early fragments were searched again, about three times as hard and from another seed. In rev-vdW-DF2 that found a state over 0.1 eV lower (3% of a mean formation energy) in 6 of them, by at most 0.8 eV. The larger ones among them had had about 50 to 65 starts on PET-MAD, where later ones have 112."], "first_starts_that_became_something_else_on_PET-MAD": {"AlH* + (Cp)*": 4, "Al(Cp)* + H*": 3, "Al(CpH)*": 1}, "formation_energy_eV": {"reaction": "Al(solid) + 5 CH4(g) → AlH(Cp)* + 7 H2(g)", "rev-vdW-DF2": 4.63, "r²SCAN+rVV10": 5.33, "optB88-vdW": 4.44, "RPBE": 6.12, "range": "1.68 eV, 33% of their mean size (0.89 eV without RPBE)", "signs": "agree"}, "in_rev-vdW-DF2": {"bonded": "Al to 4 Al; C to 1 Al (×2); H to 1 Al", "bonds_to_the_slab_Å": {"Al1–Al(s)": [2.6, 2.63, 2.73, 2.75], "C4–Al(s)": [2.06], "C6–Al(s)": [2.1], "H12–Al(s)": [1.75]}, "own_bonds_Å": {"C2–C4": 1.49, "C4–C6": 1.56, "Al1–C8": 2.0, "C6–C8": 1.56, "C2–C10": 1.36, "C8–C10": 1.49, "Al1–H12": 1.81}, "bader_charge_e": "not given, as its basins were doubtful", "work_function_eV": {"clean": 3.87, "with_it": 3.84}, "largest_move_of_a_slab_atom_Å": 0.37, "poses_and_their_eV_above_it_on_the_structures_mesh": [["Al to 4 Al; C to 1 Al (×2); H to 1 Al", 0.0], ["Al to 2 Al; H to 1 Al", 0.15], ["Al to 3 Al; C to 1 Al (×4); H to 1 Al", 0.18], ["Al to 4 Al; H to 1 Al", 0.19]], "structure_Å": "Al1 0.00 0.00 1.89; C2 -3.76 -0.70 2.58; H3 -4.81 -0.39 2.62; C4 -3.31 -2.04 2.13; H5 -3.73 -2.84 2.77; C6 -1.76 -1.95 2.22; H7 -1.29 -2.86 2.63; C8 -1.45 -0.68 3.09; H9 -1.10 -0.88 4.12; C10 -2.74 0.06 3.08; H11 -2.86 1.06 3.50; H12 0.84 1.61 1.88; Al(s) -1.68 0.88 -0.11; Al(s) 1.55 -1.09 0.10; Al(s) 0.92 1.72 0.13; Al(s) -1.15 -1.83 0.22; Al(s) -3.92 -2.48 0.22"}, "run_times": ["a search for a fragment's poses with the learned potential PET-MAD (102 atoms): 811 s on 16 vCPUs (AMD EPYC).", "relaxations with a learned potential, and not DFT (102 atoms): 27 s on one shared H100.", "rev-vdW-DF2 relaxation of a slab, 6 runs (90 to 102 atoms): 31 to 898 s each on 16 vCPUs (AMD EPYC, Intel Xeon).", "rev-vdW-DF2 single point on a slab, with a search for lower electronic states, 3 runs (90 to 102 atoms): 22 to 587 s each on 16 vCPUs (AMD EPYC, Intel Xeon).", "r²SCAN+rVV10 single point on a slab, with a search for lower electronic states, 2 runs (90 to 102 atoms): 209 to 462 s each on 16 vCPUs (Intel Xeon).", "optB88-vdW single point on a slab, with a search for lower electronic states, 2 runs (90 to 102 atoms): 113 to 123 s each on 16 vCPUs (Intel Xeon).", "RPBE single point on a slab, with a search for lower electronic states, 2 runs (90 to 102 atoms): 85 to 205 s each on 16 vCPUs (Intel Xeon).", "rev-vdW-DF2 force constants of an adsorbate by finite differences in the DFT code, 2 runs (102 atoms): 641 to 846 s each on 16 vCPUs (AMD EPYC, Intel Xeon)."]}